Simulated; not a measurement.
{"formula": "Ba4NbAs4", "space_group": "P4_2/nmc", "property": "relaxed structure and formation energy", "method": {"name": "r²SCAN+rVV10", "program": "dft", "known_error": "On compounds with a large volume per atom in our tests, it missed measured formation enthalpies by 0.06 eV per atom and volumes by 1.7% on average. Its competing phases and elements may have used any of our builds. Put on one zero, their energies agreed within 0.13 meV per atom in nine of ten, but about one magnetic run in fifty ended in another state."}, "notes": ["A learned potential took the relaxation's first steps, and DFT finished it. No distortion of lower symmetry was looked for, except any that an order of spins or orbitals brings, so the crystal may be unstable against one.", "The hull is built from a list of measured and predicted phases of these elements, in the same method. Most of those were relaxed by a learned potential and then loosely by DFT, which in a few left the potential's cell as it was.", "In our tests the cohesive energies of 22 transition metals missed by 0.4 eV per atom on average, and a compound carries its elements' errors in proportion.", "The states at the Fermi level are averaged over about 0.1 eV.", "The formation energy is relative to bcc Ba, bcc Nb and grey As.", "Our list of phases has no other structure of this formula, so none was compared."], "caution": "Some of these results are doubtful; see the notes after them.", "values": {"formation_energy_eV_per_atom": -1.179, "energy_above_hull_meV_per_atom": 74, "cohesive_energy_eV_per_atom": 4.28, "band_gap_eV": 0.0, "states_at_fermi_level_per_eV_per_atom": 0.39, "unenhanced_sommerfeld_coefficient_mJ_per_K2_per_mol_of_atoms": 0.91, "density_g_per_cm3": 5.08, "volume_Å3_per_atom": 34.2, "magnetic_order": "ferromagnetic", "kind_of_order_is_decided_in_this_method": true, "net_moment_μB_per_formula_unit": 0.92, "dimensions_of_bonding": 3, "is_polar": false, "nearest_neighbours_Å": {"Nb–As": 2.5, "Ba–As": 3.36}, "neighbours": {"Ba": "6 As at 3.36 to 3.64 Å and 1 Nb at 3.44 Å [BaAs₆ octahedron, angles 69 to 103°]", "Nb": "4 As at 2.50 Å [NbAs₄ tetrahedron]", "As": "1 Nb at 2.50 Å and 6 Ba at 3.36 to 3.64 Å"}, "lowest_mixture_of_other_formulas": [{"formula": "Ba5As4", "space_group": "Cmce", "share_of_atoms": 0.8, "formation_energy_eV_per_atom": -1.375, "structure_is_by_analogy": true}, {"formula": "NbAs", "space_group": "I4_1md", "share_of_atoms": 0.111, "formation_energy_eV_per_atom": -0.818, "structure_is_from": "the Materials Project"}, {"formula": "Nb5As3", "space_group": "Pnma", "share_of_atoms": 0.089, "formation_energy_eV_per_atom": -0.698, "structure_is_from": "the Materials Project"}], "energy_above_that_mixture_meV_per_atom": 74}, "structure": {"origin_choice": 2, "cell": {"a": 9.441, "c": 6.908}, "sites": [["Ba", "8g", 0.25, 0.0281, 0.5712], ["Nb", "2a", 0.75, 0.25, 0.75], ["As", "8g", 0.25, 0.529, 0.0506]], "relaxed_in": "r²SCAN+rVV10", "before_relaxation": {"source": "a calculated one from the Alexandria database", "space_group": "P4_2/nmc", "origin_choice": 2, "cell": {"a": 9.54, "c": 6.983}, "sites": [["Ba", "8g", 0.25, 0.0279, 0.5707], ["Nb", "2a", 0.75, 0.25, 0.75], ["As", "8g", 0.25, 0.5298, 0.0501]]}}, "notes_on_the_results": {"notes": ["Through its 6 As, Ba shares a face with 1 Nb, edges with 12 Ba, and corners with 6 Ba (Ba–As–Ba 162 to 163°) and 3 Nb. Through its 4 As, Nb shares faces with 4 Ba, and corners with 12 Ba.", "DFT often gives a metal weak moments that the real one lacks, so this one's may not be real."]}, "run_times": {"relaxation_and_ground_state": ["The learned potential PET-MAD, first guess at the structure, which DFT may not use (18 atoms): 17 s on 4 vCPUs (AMD EPYC).", "r²SCAN+rVV10 single point, 2 runs (18 atoms): 22 s (72 k-points, light settings) and 53 s (16 k-points, spin-polarised) on 4 vCPUs (Intel Xeon).", "r²SCAN+rVV10 single point, 7 runs: from 8 s (18 atoms, 144 k-points) to 48 s (36 atoms, 36 k-points, spin-polarised, light settings) on 16 vCPUs, summing to 2.6 min.", "r²SCAN+rVV10 relaxation (18 atoms, 72 k-points, spin-polarised, 5 steps): 36 s on 16 vCPUs (Intel Xeon).", "r²SCAN+rVV10 single point with band energies, 3 runs (18 atoms, 144 k-points, spin-polarised): from 25 s (bands at 31 k-points) to 46 s (bands at 6 k-points) on 16 vCPUs, summing to 1.8 min.", "Together these used 87 vCPU-minutes."]}}